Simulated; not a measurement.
{"formula": "ZrRh5Ga4", "space_group": "P4/mmm", "property": "orbital make-up of the electronic states", "method": {"name": "r²SCAN, with Löwdin's projections of the states", "program": "our DFT code", "known_error": "In our tests on 61 crystals, our DFT code and VASP agreed within 0.05 eV on a centre and 1 point on a share nine times in ten, but another choice of orbitals often changes a share by 10 to 60% of itself, and typically moves a centre by 0.1 eV, or by 0.3 for an early metal's d and 0.7 for a metal's p."}, "notes": ["Our DFT code projects the states on free atoms' orbitals, made orthogonal by Löwdin's method, and our own script averages over energy, so counts and shares are approximate.", "A shell's centre is the mean energy of the middle 80% of its filled states, over all its element's atoms, and its marks are the means around their 10% and 90% points. Its count includes its share of the bonds, so a formally empty shell has one too.", "Energies are from the Fermi level, and states are counted down to −12 eV, or −17 for Zr 4d, Ga 4s and Ga 4p. A shell may have gaps between its marks, so its centre is a mean and needn't be a level. Weight in a distant band can pull a mark far out, and the centre too.", "Densities of states are of both spins, and are converged to about 5%, except beside narrow peaks and in dips. Those at the Fermi level are averaged over about 0.1 eV, so beside a steep edge they take in its tail.", "The rest of the states lies in shells that aren't named, such as most elements' outer s, or in no orbital, as between the atoms. Most metals' empty p shells aren't projected on, so their neighbours' counts and shares take in part of that weight."], "structure": {"cell": {"a": 2.989, "c": 16.006}, "sites": [["Zr", "1a", 0, 0, 0], ["Rh", "1d", 0.5, 0.5, 0.5], ["Rh", "2h", 0.5, 0.5, 0.1227], ["Rh", "2h", 0.5, 0.5, 0.313], ["Ga", "2g", 0, 0, 0.2131], ["Ga", "2g", 0, 0, 0.4049]], "relaxed_in": "r²SCAN", "starting_structure": "a calculated one from the Alexandria database"}, "values": {"filled_shells": {"Zr 4d": {"electrons_per_atom": 2.9, "centre_eV": -2.49, "lower_mark_eV": -4.5, "upper_mark_eV": -0.4}, "Rh 4d": {"electrons_per_atom": 8.4, "centre_eV": -3.02, "lower_mark_eV": -5.3, "upper_mark_eV": -1.4}, "Ga 4s": {"electrons_per_atom": 1.0, "centre_eV": -8.06, "lower_mark_eV": -10.1, "upper_mark_eV": -4.5}, "Ga 4p": {"electrons_per_atom": 2.1, "centre_eV": -4.63, "lower_mark_eV": -8.6, "upper_mark_eV": -1.5}}, "states_at_the_fermi_level_per_eV_per_atom": 0.34, "mean_states_per_eV_per_atom_in_ranges_from_the_fermi_level": {"−1.5 to 0 eV": 0.42, "−0.3 to 0 eV": 0.25, "0 to 0.3 eV": 0.42, "0 to 1.5 eV": 0.5}, "shares_at_the_fermi_level_percent": {"Rh 4d": 46, "Zr 4d": 33, "Ga 4p": 12, "Ga 4s": 4, "the rest": 5}, "states_at_the_fermi_level_per_eV_per_atom_of_its_element": {"Zr 4d": 1.12, "Rh 4d": 0.31, "Ga 4s": 0.034, "Ga 4p": 0.097}}, "ground_state": {"method": "r²SCAN", "program": "our DFT code", "energy_above_hull_meV_per_atom": 50, "magnetic_order": "none"}, "notes_on_the_results": {"notes": ["Within 1.5 eV of the Fermi level the density of states, per eV and atom and averaged over about 0.1 eV, is highest (1.03) at the lower end of that range. Within 1.5 eV of the Fermi level it is lowest (0.23) at −0.20 eV."]}, "run_times": {"this_property": ["Our DFT code, r²SCAN single point with density of states (10 atoms, 432 k-points, 1,936-point k-mesh for the density of states): 23 s on 16 vCPUs (AMD EPYC)."]}}